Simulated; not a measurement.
{"formula": "LiInTe2", "space_group": "I-42d", "property": "relaxed structure and ground state", "method": {"name": "LDA", "program": "dft", "in_general": "The crystal is relaxed with density functional theory in a plane-wave PAW code, using LDA, the local density approximation, with spin. DFT starts from a learned potential's guess (PET-MAD or PET-OMat) where that lies near the starting structure, and from the starting structure too where the guess goes far. A few collinear magnetic orders are tried wherever a moment survives, and the relaxation keeps the starting symmetry unless such an order lowers it. All this is at 0 K, for perfectly ordered crystals, without zero-point energy, spin–orbit coupling, a Hubbard U or long-range dispersion forces.", "caveats": ["Spin–orbit coupling, which is left out, may narrow this gap. In our tests on 257 tellurides, pooled over methods from PBE and r²SCAN to hybrids and G₀W₀, it took 0.2 eV off the gap in the median, and up to 0.6.", "Its PAW files were made for PBE, and in tests two programs' LDA formation energies typically differed by 0.01 eV per atom, and by 0.02 in oxides."]}, "values": {"volume_Å3_per_atom": 31.07, "density_g_per_cm3": 5.04, "formation_energy_eV_per_atom": -0.587, "band_gap_eV": 1.48, "least_direct_gap_eV": 1.48, "magnetic_order": "none"}, "structure": {"cell": {"a": 6.323, "c": 12.436}, "sites": [["Li", "4a", 0, 0, 0], ["In", "4b", 0, 0, 0.5], ["Te", "8d", 0.2379, 0.25, 0.125]], "relaxed_in": "LDA", "starting_structure": "a calculated one from the Materials Project", "before_relaxation": {"space_group": "I-42d", "cell": {"a": 6.487, "c": 12.648}, "sites": [["Li", "4a", 0, 0, 0], ["In", "4b", 0, 0, 0.5], ["Te", "8d", 0.2435, 0.25, 0.125]]}}, "notes_on_the_results": {"notes": ["Relaxed LiInTe₂: space group I-42d, 8 atoms in the primitive cell, 31.07 Å³ per atom, 5.04 g/cm³", "Neighbours: Li has 4 Te at 2.68 Å [LiTe₄ tetrahedron]. In has 4 Te at 2.77 Å [InTe₄ tetrahedron]. Te has 2 Li at 2.68 Å and 2 In at 2.77 Å.", "Formation energy: −0.587 eV per atom, from bcc Li (space group Im-3m), tetragonal In (space group I4/mmm) and trigonal Te (space group P3_121).", "Magnetism: no moments survive from a start with parallel spins.", "Band gap (LDA): 1.48 eV, direct, at Γ. Spin–orbit coupling, which is left out, may narrow this gap. In our tests on 257 tellurides, pooled over methods from PBE and r²SCAN to hybrids and G₀W₀, it took 0.2 eV off the gap in the median, and up to 0.6."]}, "run_times": {"this_calculation": ["LDA single point, 2 runs (8 atoms): 6 s (36 k-points, spin-polarised) and 7 s (147 k-points) on 4 vCPUs (AMD EPYC).", "LDA relaxation (8 atoms, 36 k-points, 5 steps): 7 s on 4 vCPUs (AMD EPYC).", "LDA single point with band energies, 2 runs (8 atoms, 36 k-points): 5 s (bands at 3 k-points) and 10 s (bands at 39 k-points) on 4 vCPUs (AMD EPYC).", "Together these used 2.3 vCPU-minutes."]}}